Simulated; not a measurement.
{"formula": "NbPd4Zn5", "space_group": "P4/mmm", "property": "optical response and colour of a metal", "method": {"name": "r²SCAN", "program": "dft", "known_error": "In our tests on 21 metals, its reflectance near 633 nm missed the measured one by 4 percentage points in the median, but by 19 to 28 in copper, TiN and AuAl₂, and in an earlier test by 38 in VN."}, "notes": ["The spectrum is that of independent particles, without local fields or spin–orbit coupling. The free electrons' damping isn't calculated, but taken as 0.1 eV. The transitions between bands are smeared by 0.1 eV, and their lifetimes, which would smooth peaks and dips, are left out.", "A reflectance is a flat surface's at normal incidence, and the colour is that of its mirror reflection in daylight. They and ε are means over polarisations. The film is free-standing and has that mean ε, and the sunlight is AM1.5G. The sphere is far smaller than the wavelength, and a value for a range is a mean over photon energy.", "The lowest plasmon is taken as the first energy at which ε₁ rises through zero with an ε₂ under 2, or under 5 if that zero is sharp. The strongest peak of energy loss can lie far higher. Over 8 eV ε₁ often grazes zero, so the plasmon can be many eV wide, and another zero could have counted. Its energy hasn't been tested against measurement."], "values": {"unscreened_plasma_energy_of_free_electrons_eV": 5.23, "least_unscreened_plasma_energy_over_polarisations_eV": 5.04, "polarisation_of_plasmon_and_onset": "none, as they are those of the mean ε", "lowest_plasmon_eV": 12.68, "interband_onset_eV": null, "reflectance_percent": {"450 nm": 48, "550 nm": 58, "633 nm": 63, "650 nm": 63}, "permittivity_at_633_nm": {"ε1": -8.1, "ε2": 16}, "interband_ε2": {"0.5 eV": 69, "0.75 eV": 65, "1 eV": 41, "1.25 eV": 27, "1.5 eV": 22, "2 eV": 15, "3 eV": 12, "5 eV": 7.3}, "plasmonic_quality_−ε1/ε2_at_633_nm": 0.5, "colour_CIELAB": {"L*": 81, "a*": 1, "b*": 9, "C*": 9}, "sunlight_absorbed_by_an_opaque_piece_percent": 35, "daylight_through_a_10_nm_film_percent": 31, "width_of_hyperbolic_range_eV": 0.0, "absorption_of_a_small_sphere_in_water_um2_per_um3": {"400 to 700 nm": 20, "700 to 1350 nm": 4.2}, "mean_interband_ε2_from_800_to_2500_nm": 43}, "structure": {"cell": {"a": 2.888, "c": 17.178}, "sites": [["Nb", "1a", 0, 0, 0], ["Pd", "2g", 0, 0, 0.2101], ["Pd", "2g", 0, 0, 0.4032], ["Zn", "1d", 0.5, 0.5, 0.5], ["Zn", "2h", 0.5, 0.5, 0.1131], ["Zn", "2h", 0.5, 0.5, 0.3058]], "relaxed_in": "r²SCAN", "starting_structure": "a calculated one from the Alexandria database"}, "ground_state": {"method": "r²SCAN", "program": "dft", "energy_above_hull_meV_per_atom": 34, "magnetic_order": "none"}, "notes_on_the_results": {"notes": ["The free electrons' plasma energy is 5.23 eV (5.0 across c and 5.6 along c). The mean ε₁ first rises through zero at 4.24 eV, but with an ε₂ of 6.3 that is too damped to count as a plasmon. The lowest zero that is sharp, or has little loss, is the plasmon at 12.68 eV.", "The mean ε₂ of the transitions between bands is already over 1 at 0.3 eV, the lowest energy that is looked at, so no onset is given. A clear window, in which it stays under 1 just above the plasmon, is looked for only where the plasmon lies under 5 eV.", "At 633 nm, depending on the polarisation, it reflects 60% across c and 68% along c, a contrast of 8 points.", "Between 0.5 and 5 eV, a small sphere of it in water absorbs with its most prominent peak at 4.13 eV, where its cross-section for each volume is 57 μm² per μm³ and ε is −0.90 + 6.5i for the polarisation that absorbs most. The sphere's plasmon needs ε₁ near −3.5 and a small ε₂.", "From 4.41 eV to 4.74 eV, ε₁ is negative for one polarisation and positive for another, and that is the widest of several such stretches. But to count as hyperbolic it has to be larger in size than ε₂ in both, and no such range is 0.05 eV wide. Within that stretch it comes nearest at 4.55 eV, where ε is 1.1 + 7.9i across c and −0.98 + 7.1i along c."]}, "run_times": {"this_property": ["r²SCAN single point with independent-particle optics (10 atoms, 484 k-points, 242-point k-mesh for the optics, 145 bands, k·p interpolation between the k-points): 2.1 min on 4 vCPUs (AMD EPYC)."]}}